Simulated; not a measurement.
{"formula": "RbNiFeF6", "space_group": "P312", "property": "magnetic ground state among collinear orders", "method": {"name": "r²SCAN+U (U = 2.4 eV on Ni and 2.5 eV on Fe)", "program": "dft", "known_error": "On oxides and halides with a U in our tests, it told rightly whether a magnet has a net moment or is an antiferromagnet in 158 of 184, missed measured ordered moments by 0.3 μB on average, and gave an order to 10 of 11 that really have none. Its competing phases and elements may have used any of our builds. Put on one zero, their energies agreed within 0.13 meV per atom in nine of ten, but about one magnetic run in fifty ended in another state."}, "notes": ["The moments are spins alone, and a site's is that within a sphere whose radius is about 0.4 of its atom's shortest bond.", "In our tests on five chlorides and bromides, the gap in r²SCAN with a U was up to 1.5 eV too narrow. We have tested no fluoride, whose gap may be several eV too narrow."], "caution": "Some of these results are doubtful; see the notes after them.", "structure": {"cell": {"a": 5.294, "c": 6.086}, "sites": [["Rb", "1a", 0, 0, 0], ["Ni", "1d", "1/3", "2/3", 0.5], ["Fe", "1f", "2/3", "1/3", 0.5], ["F", "6l", 0.3834, 0.009, 0.6782]], "relaxed_in": "r²SCAN+U (U = 2.4 eV on Ni and 2.5 eV on Fe)", "starting_structure": "a calculated one from the Alexandria database"}, "values": {"magnetic_order": "ferrimagnetic", "kind_of_order_is_decided_in_this_method": false, "net_moment_μB_per_formula_unit": 3.0, "magnetisation_T": 0.24, "site_moments_μB": {"Ni": -1.75, "Fe": 4.09, "F": 0.06}, "list_of_orders": [{"order": "spins opposed in all of the Fe–Ni pairs at 3.05 Å and all of the Ni–Ni pairs at 6.11 Å", "energy_meV_per_magnetic_atom": -1.8}, {"order": "the ground state's order (spins opposed in all of the Fe–Ni pairs at 3.05 Å and none of the Ni–Ni pairs at 6.11 Å)", "energy_meV_per_magnetic_atom": -1.8}, {"order": "spins opposed in 2/3 of the Fe–Ni pairs at 3.05 Å and all of the Ni–Ni pairs at 6.11 Å", "energy_meV_per_magnetic_atom": -1.3}, {"order": "parallel spins", "energy_meV_per_magnetic_atom": 0}]}, "ground_state": {"method": "r²SCAN+U", "program": "dft", "energy_above_hull_meV_per_atom": 19}, "notes_on_the_results": {"notes": ["By their coarse meshes of k-points, the list's energies can be several meV off.", "The magnetic order is undecided, since the lowest states are too close to rank with confidence. One of them has opposed spins and no net moment, and the values are for another. Spins are opposed in all of the Fe–Ni pairs at 3.06 Å.", "This is the lowest state found from nine collinear starts. The list's distances and energies, per Ni or Fe atom, are from rougher runs with fewer k-points, on the structure relaxed from parallel spins. With the two compared states relaxed and with the full k-points, this state lies 2.3 meV per Ni or Fe atom below parallel spins. The list leaves out further states, from −1.3 up."]}}